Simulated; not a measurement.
{"series": "Wet etching by HF, with 3 further water molecules: Si(CH₃)₂ in a ring of O and SiH₂", "what_changes": "the ring's size", "about": "These values are gathered from the members' own records, and the series may have further members that aren't given here. A pair of members is compared in the methods that have both. The methods disagree on it if two put it in opposite orders, each by more than any stated margin, and it's otherwise too close to tell if one is within that margin. Signs are counted likewise. A percentage is null where the mean size is within the margin. Agreement between methods doesn't show that they're right.", "quantities": [{"quantity": "the free-energy barrier at 25 °C, in kJ/mol, as the largest rise from the separate reactants, their complex or an intermediate", "methods_and_checks": ["Each cluster is a free molecule, whose name gives the bond that breaks after a dash, or as atoms 1 and 2 of its SMILES, and one step's rate isn't a film's etch rate. The functionals' values are def2-TZVPD single points by PySCF 2.15.1, in SMD water unless another continuum is named, on B3LYP-D4's structures, which a learned potential proposed, and with B3LYP-D4's vibrations. Any CCSD(T) is Psi4 1.11's DLPNO, with MP2's correction to the basis limit and ωB97M-V's solvation. The separate reactants are the cluster alone, and the etchant with its waters, each at 1 mol/L but for water, which is pure. Every method's barrier is along the path whose top is the lowest found by ωB97M-V, though it may start from a minimum beside that path, and every method's highest free energy is on that same path, which needn't be the lowest by the other methods. These calculations missed their check against measurements. ωB97M-V's barriers are 13 kJ/mol (17%) off on average for molecules in water, and order 49 of 53 clearly different pairs rightly, but its differences are about as far off as the measured ones are large. Against films' etch rates it's 27 kJ/mol (30%) off for Si, Ge and their compounds, and 44 (54%) too low for metals' oxides. It orders only 24 of 35 clear pairs of films rightly, and wrongly makes nitride faster than silica in dilute HF, and Ge slower than Si in H₂O₂."], "members": [{"member": "Si(CH₃)₂–O in the ring Si(CH₃)₂O(SiH₂O)", "note": "Associative. Its record lists a doubt.", "ωB97M-V": 36.2, "PBE0-D3(BJ)": 38.2, "r²SCAN-D4": 32.6, "LC-ωPBE-D3(BJ)": 38.9, "CCSD(T)": 43.2, "ωB97M-V in C-PCM": 48.7}, {"member": "Si(CH₃)₂–O in the ring Si(CH₃)₂O(SiH₂O)₂", "note": "Associative.", "ωB97M-V": 91.1, "PBE0-D3(BJ)": 92.1, "r²SCAN-D4": 84.4, "LC-ωPBE-D3(BJ)": 92.3, "ωB97M-V in C-PCM": 103.4}, {"member": "Si(CH₃)₂–O in the ring Si(CH₃)₂O(SiH₂O)₃", "note": "Associative.", "ωB97M-V": 95.3, "PBE0-D3(BJ)": 99.0, "r²SCAN-D4": 92.2, "LC-ωPBE-D3(BJ)": 99.2, "ωB97M-V in C-PCM": 108.5}], "agreement": {"margin": 4.0, "all methods": {"on_each_member's_sign": {"agree": 3, "disagree": 0}, "on_each_pair's_order": {"agree": 3, "disagree": 0}}, "PBE0-D3(BJ) against ωB97M-V": {"on_each_member's_sign": {"agree": 3, "disagree": 0}, "on_each_pair's_order": {"agree": 3, "disagree": 0}, "mean_difference": 2.23, "mean_absolute_difference_as_percent_of_the_mean_size": 3.0, "mean_absolute_difference_in_changes_between_members_as_percent_of_their_mean_size": 4.6}, "r²SCAN-D4 against ωB97M-V": {"on_each_member's_sign": {"agree": 3, "disagree": 0}, "on_each_pair's_order": {"agree": 3, "disagree": 0}, "mean_difference": -4.47, "mean_absolute_difference_as_percent_of_the_mean_size": 6.0, "mean_absolute_difference_in_changes_between_members_as_percent_of_their_mean_size": 6.1}, "LC-ωPBE-D3(BJ) against ωB97M-V": {"on_each_member's_sign": {"agree": 3, "disagree": 0}, "on_each_pair's_order": {"agree": 3, "disagree": 0}, "mean_difference": 2.6, "mean_absolute_difference_as_percent_of_the_mean_size": 3.5, "mean_absolute_difference_in_changes_between_members_as_percent_of_their_mean_size": 4.6}, "ωB97M-V in C-PCM against ωB97M-V": {"on_each_member's_sign": {"agree": 3, "disagree": 0}, "on_each_pair's_order": {"agree": 3, "disagree": 0}, "mean_difference": 12.7, "mean_absolute_difference_as_percent_of_the_mean_size": 17.1, "mean_absolute_difference_in_changes_between_members_as_percent_of_their_mean_size": 1.5}}}, {"quantity": "the path's highest free energy above the separate reactants at 25 °C, in kJ/mol", "methods_and_checks": ["Each cluster is a free molecule, whose name gives the bond that breaks after a dash, or as atoms 1 and 2 of its SMILES, and one step's rate isn't a film's etch rate. The functionals' values are def2-TZVPD single points by PySCF 2.15.1, in SMD water unless another continuum is named, on B3LYP-D4's structures, which a learned potential proposed, and with B3LYP-D4's vibrations. Any CCSD(T) is Psi4 1.11's DLPNO, with MP2's correction to the basis limit and ωB97M-V's solvation. The separate reactants are the cluster alone, and the etchant with its waters, each at 1 mol/L but for water, which is pure. Every method's barrier is along the path whose top is the lowest found by ωB97M-V, though it may start from a minimum beside that path, and every method's highest free energy is on that same path, which needn't be the lowest by the other methods. These calculations missed their check against measurements. ωB97M-V's barriers are 13 kJ/mol (17%) off on average for molecules in water, and order 49 of 53 clearly different pairs rightly, but its differences are about as far off as the measured ones are large. Against films' etch rates it's 27 kJ/mol (30%) off for Si, Ge and their compounds, and 44 (54%) too low for metals' oxides. It orders only 24 of 35 clear pairs of films rightly, and wrongly makes nitride faster than silica in dilute HF, and Ge slower than Si in H₂O₂."], "members": [{"member": "Si(CH₃)₂–O in the ring Si(CH₃)₂O(SiH₂O)", "ωB97M-V": 36.2, "PBE0-D3(BJ)": 38.2, "r²SCAN-D4": 32.6, "LC-ωPBE-D3(BJ)": 38.9, "CCSD(T)": 43.2, "ωB97M-V in C-PCM": 48.7}, {"member": "Si(CH₃)₂–O in the ring Si(CH₃)₂O(SiH₂O)₂", "ωB97M-V": 91.1, "PBE0-D3(BJ)": 92.1, "r²SCAN-D4": 84.4, "LC-ωPBE-D3(BJ)": 92.3, "ωB97M-V in C-PCM": 103.4}, {"member": "Si(CH₃)₂–O in the ring Si(CH₃)₂O(SiH₂O)₃", "ωB97M-V": 95.3, "PBE0-D3(BJ)": 99.0, "r²SCAN-D4": 92.2, "LC-ωPBE-D3(BJ)": 99.2, "ωB97M-V in C-PCM": 108.5}], "agreement": {"margin": 4.0, "all methods": {"on_each_member's_sign": {"agree": 3, "disagree": 0}, "on_each_pair's_order": {"agree": 3, "disagree": 0}}, "PBE0-D3(BJ) against ωB97M-V": {"on_each_member's_sign": {"agree": 3, "disagree": 0}, "on_each_pair's_order": {"agree": 3, "disagree": 0}, "mean_difference": 2.23, "mean_absolute_difference_as_percent_of_the_mean_size": 3.0, "mean_absolute_difference_in_changes_between_members_as_percent_of_their_mean_size": 4.6}, "r²SCAN-D4 against ωB97M-V": {"on_each_member's_sign": {"agree": 3, "disagree": 0}, "on_each_pair's_order": {"agree": 3, "disagree": 0}, "mean_difference": -4.47, "mean_absolute_difference_as_percent_of_the_mean_size": 6.0, "mean_absolute_difference_in_changes_between_members_as_percent_of_their_mean_size": 6.1}, "LC-ωPBE-D3(BJ) against ωB97M-V": {"on_each_member's_sign": {"agree": 3, "disagree": 0}, "on_each_pair's_order": {"agree": 3, "disagree": 0}, "mean_difference": 2.6, "mean_absolute_difference_as_percent_of_the_mean_size": 3.5, "mean_absolute_difference_in_changes_between_members_as_percent_of_their_mean_size": 4.6}, "ωB97M-V in C-PCM against ωB97M-V": {"on_each_member's_sign": {"agree": 3, "disagree": 0}, "on_each_pair's_order": {"agree": 3, "disagree": 0}, "mean_difference": 12.7, "mean_absolute_difference_as_percent_of_the_mean_size": 17.1, "mean_absolute_difference_in_changes_between_members_as_percent_of_their_mean_size": 1.5}}}, {"quantity": "the free energy of the whole reaction with the neutral reagent, between separate molecules with no explicit water at 25 °C, in kJ/mol", "methods_and_checks": ["Each cluster is a free molecule, whose name gives the bond that breaks after a dash, or as atoms 1 and 2 of its SMILES, and one step's rate isn't a film's etch rate. The functionals' values are def2-TZVPD single points by PySCF 2.15.1, in SMD water unless another continuum is named, on B3LYP-D4's structures, which a learned potential proposed, and with B3LYP-D4's vibrations. Any CCSD(T) is Psi4 1.11's DLPNO, with MP2's correction to the basis limit and ωB97M-V's solvation. The separate reactants are the cluster alone, and the etchant with its waters, each at 1 mol/L but for water, which is pure.", "Against eight measured equilibria, ωB97M-V's net reactions are 28 kJ/mol (109%) too favourable for the four in which HF replaces a borate's OH, and 6 (47%) off on average for the rest.", "Against the NBS tables (Wagman et al., J. Phys. Chem. Ref. Data 11, Suppl. 2, 1982), ωB97M-V in SMD hydrates a lone HF 14 kJ/mol (43%) too weakly, and a water 4 kJ/mol (16%) too strongly, which by itself makes the side with HF too high."], "members": [{"member": "Si(CH₃)₂–O in the ring Si(CH₃)₂O(SiH₂O)", "ωB97M-V": -118.5, "PBE0-D3(BJ)": -115.9, "r²SCAN-D4": -124.0, "LC-ωPBE-D3(BJ)": -116.0, "CCSD(T)": -119.0, "ωB97M-V in C-PCM": -120.4}, {"member": "Si(CH₃)₂–O in the ring Si(CH₃)₂O(SiH₂O)₂", "ωB97M-V": -23.3, "PBE0-D3(BJ)": -23.0, "r²SCAN-D4": -28.9, "LC-ωPBE-D3(BJ)": -19.4, "CCSD(T)": -20.1, "ωB97M-V in C-PCM": -19.7}, {"member": "Si(CH₃)₂–O in the ring Si(CH₃)₂O(SiH₂O)₃", "ωB97M-V": -7.5, "PBE0-D3(BJ)": -6.8, "r²SCAN-D4": -11.8, "LC-ωPBE-D3(BJ)": -4.1, "CCSD(T)": -3.7, "ωB97M-V in C-PCM": -3.7}], "agreement": {"margin": 4.0, "all methods": {"on_each_member's_sign": {"agree": 2, "disagree": 0, "too_close_to_tell": 1}, "on_each_pair's_order": {"agree": 3, "disagree": 0}}, "PBE0-D3(BJ) against ωB97M-V": {"on_each_member's_sign": {"agree": 3, "disagree": 0}, "on_each_pair's_order": {"agree": 3, "disagree": 0}, "mean_difference": 1.2, "mean_absolute_difference_as_percent_of_the_mean_size": 2.4, "mean_absolute_difference_in_changes_between_members_as_percent_of_their_mean_size": 2.1}, "r²SCAN-D4 against ωB97M-V": {"on_each_member's_sign": {"agree": 3, "disagree": 0}, "on_each_pair's_order": {"agree": 3, "disagree": 0}, "mean_difference": -5.13, "mean_absolute_difference_as_percent_of_the_mean_size": 10.3, "mean_absolute_difference_in_changes_between_members_as_percent_of_their_mean_size": 1.2}, "LC-ωPBE-D3(BJ) against ωB97M-V": {"on_each_member's_sign": {"agree": 3, "disagree": 0}, "on_each_pair's_order": {"agree": 3, "disagree": 0}, "mean_difference": 3.27, "mean_absolute_difference_as_percent_of_the_mean_size": 6.6, "mean_absolute_difference_in_changes_between_members_as_percent_of_their_mean_size": 1.3}, "CCSD(T) against ωB97M-V": {"on_each_member's_sign": {"agree": 2, "disagree": 0, "too_close_to_tell": 1}, "on_each_pair's_order": {"agree": 3, "disagree": 0}, "mean_difference": 2.17, "mean_absolute_difference_as_percent_of_the_mean_size": 5.0, "mean_absolute_difference_in_changes_between_members_as_percent_of_their_mean_size": 3.9}, "ωB97M-V in C-PCM against ωB97M-V": {"on_each_member's_sign": {"agree": 2, "disagree": 0, "too_close_to_tell": 1}, "on_each_pair's_order": {"agree": 3, "disagree": 0}, "mean_difference": 1.83, "mean_absolute_difference_as_percent_of_the_mean_size": 6.2, "mean_absolute_difference_in_changes_between_members_as_percent_of_their_mean_size": 5.1}}}]}